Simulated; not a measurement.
{"material": "BiITe on WSeS", "family": "stacked monolayers of unlike semiconductors", "design": {"first": "WSeS", "second": "BiITe"}, "what": "The band offsets of one monolayer on another. The barrier for an electron is the second sheet's conduction edge less the first's, and for a hole the first's valence edge less the second's. Where a sheet's two faces are of different elements, the one named last faces the other sheet. A polar sheet's free structure may be given either way up. No sheet's stability was tested. Structures are Cartesian, in Å.", "method": "The programs are VASP 6.6.1 (our patched build r9) and our DFT code, both without spin polarisation. Each free sheet is relaxed in r²SCAN+rVV10 in VASP, within its structure type, after a rough relaxation in PBEsol. Its band edges against the vacuum are from HSE06 in VASP, plus a shift by spin–orbit coupling. Its r²SCAN edges, which are given for comparison, are also VASP's, without the coupling. For WSeS, the spin–orbit shift is from r²SCAN in VASP. The rise in the vacuum level across WSeS is from HSE06 in VASP, without the coupling. For BiITe, the spin–orbit shift is the difference between HSE06's bands with and without the coupling, in our DFT code. That sheet's bands are then interpolated onto a finer k-mesh, with the help of r²SCAN's bands with the coupling, also from our DFT code. The rise in the vacuum level across BiITe is from HSE06 in VASP, plus what the coupling adds to it in our DFT code's HSE06. A slightly strained common cell gives the spacing, the binding and the dipole that joining makes, which is added to the offsets. The stack is relaxed in r²SCAN+rVV10 in VASP, with no dipole correction. Its binding and dipole are from single points in r²SCAN+rVV10 in our DFT code, with a dipole correction and without spin–orbit coupling. The common cell stands for a twisted or incommensurate stack, on which the spacing and binding depend. The sheets' mixing of states and screening of each other are left out, as are excitons, and an alloy is one ordered cell. The check against measurements used only VASP, with spin–orbit shifts from r²SCAN, so the steps in our DFT code are untested against measurement.", "check_against_measurements": {"summary": "No barrier for electrons was scored against a measurement in this family. Five between dichalcogenides of Mo, W or Pt were missed by 0.07 eV on average (Baranowski 2017, Li 2021, Catanzaro 2023, Zhao 2024, Zhang 2025). The one that was found for another sheet, from MoS₂ into BN, is converted from two measurements for holes that disagree (Xing 2020, Huberich 2026), and the calculation is 1.3 eV under their mean. The barrier for holes failed its check, mostly through doubtful measurements that it missed by up to 2.8 eV, as from WSe₂ into SnS₂ (Zribi 2019). It was 0.4 to 0.5 eV too small into BN from three dichalcogenides (Ulstrup 2019, Sushko 2020, Magorrian 2022), and 0.4 too large from MoSe₂ into PbI₂ (Xiao 2020). From WS₂ into GaS it is 0.97 eV, against 0.58 for stoichiometric GaS and 0.92 for a sulphur-poor film (Lu 2021). The least change below is a guess from those misses. No binding energy was checked.", "properties": {"barrier for electrons": {"bar": "unchecked", "least_change_taken_as_resolved": "0.6 eV"}}, "failed": {"barrier for holes": "an error in a change of 1.12 eV, against a bar of 0.35 and 1.07 for predicting no change, mostly through three doubtful measurements among nine"}}, "caution": "Some of these results are doubtful; see the notes after them.", "first": {"name": "WSeS", "formula": "WSeS", "structure_type": "trigonal prisms, like MoS₂", "edges_against_the_facing_vacuum_eV": {"r2SCAN": {"valence": -5.966, "conduction": -4.127}, "HSE06": {"valence": -6.168, "conduction": -3.981}, "HSE06_with_spin_orbit_shift": {"valence": -5.938, "conduction": -4.034}}, "edges_in_this_cell's_zone": ["K", "K"], "gap_eV": 1.904, "least_direct_gap_eV": 1.904, "vacuum_rise_from_far_to_facing_side_eV": 0.709, "before_relaxing": {"symbols": ["S", "W", "Se"], "cell": [[3.1702, 0.0, 0.0], [-1.5851, 2.745474, 0.0], [0.0, 0.0, 17.387262]], "positions": [[0.0, 1.830316, 7.0], [0.0, 0.0, 8.583144], [0.0, 1.830316, 10.387262]]}, "relaxed": {"symbols": ["S", "W", "Se"], "cell": [[3.237731, 0.0, 0.0], [-1.618866, 2.803957, 0.0], [0.0, 0.0, 17.230382]], "positions": [[-0.0, 1.869305, 7.0], [-0.0, 0.0, 8.529773], [-0.0, 1.869305, 10.230382]]}}, "second": {"name": "BiITe", "formula": "BiTeI", "structure_type": "octahedra, like CdI₂", "edges_against_the_facing_vacuum_eV": {"r2SCAN": {"valence": -5.803, "conduction": -3.918}, "HSE06": {"valence": -5.993, "conduction": -3.869}, "HSE06_with_spin_orbit_shift": {"valence": -5.725, "conduction": -4.751}}, "edges_in_this_cell's_zone": ["0.24 Å⁻¹ from Γ", "0.07 Å⁻¹ from Γ"], "gap_eV": 0.974, "least_direct_gap_eV": 1.144, "vacuum_rise_from_far_to_facing_side_eV": -0.572, "before_relaxing": {"symbols": ["I", "Bi", "Te"], "cell": [[4.3043, 0.0, 0.0], [-2.15215, 3.727633, 0.0], [0.0, 0.0, 17.378938]], "positions": [[0.0, 2.485089, 7.0], [0.0, 0.0, 8.698362], [2.15215, 1.242544, 10.378938]]}, "relaxed": {"symbols": ["I", "Bi", "Te"], "cell": [[4.355657, 0.0, 0.0], [-2.177829, 3.77211, 0.0], [0.0, 0.0, 17.788384]], "positions": [[-0.0, 2.51474, 7.0], [-0.0, 0.0, 9.077752], [2.177829, 1.25737, 10.788384]]}}, "alignment": "type I, with both carriers lowest in BiITe", "barriers_from_first_into_second_eV": {"electron": -0.762, "hole": -0.167}, "stack": {"principal_strains": [[0.0085, 0.0085], [-0.0083, -0.0083]], "spacing_A": 3.504, "rigid_binding_meV_per_A2": 13.84, "rise_of_second_sheet_by_the_dipole_eV": -0.046, "before_relaxing": {"symbols": ["S", "W", "Se", "S", "W", "Se", "S", "W", "Se", "S", "W", "Se", "S", "W", "Se", "S", "W", "Se", "S", "W", "Se", "I", "Bi", "Te", "I", "Bi", "Te", "I", "Bi", "Te", "I", "Bi", "Te"], "cell": [[8.639077, 0.0, 0.0], [-4.319538, 7.48166, 0.0], [0.0, 0.0, 24.510766]], "positions": [[3.702461, 0.712539, 10.230382], [5.553692, 1.068809, 8.700609], [3.702461, 0.712539, 7.0], [3.085384, 3.918965, 10.230382], [4.936616, 4.275234, 8.700609], [3.085384, 3.918965, 7.0], [0.617077, 1.781348, 10.230382], [2.468308, 2.137617, 8.700609], [0.617077, 1.781348, 7.0], [2.468308, 7.125391, 10.230382], [0.0, 0.0, 8.700609], [2.468308, 7.125391, 7.0], [-0.0, 4.987774, 10.230382], [1.851231, 5.344043, 8.700609], [-0.0, 4.987774, 7.0], [6.170769, 2.850157, 10.230382], [-0.617077, 3.206426, 8.700609], [6.170769, 2.850157, 7.0], [-3.085385, 6.056582, 10.230382], [-1.234154, 6.412852, 8.700609], [-3.085385, 6.056582, 7.0], [0.31, 2.663886, 17.510766], [-1.849769, 3.91083, 15.433014], [6.789308, 1.416943, 13.722382], [4.629539, 2.663886, 17.510766], [2.469769, 3.91083, 15.433014], [2.469769, 1.416943, 13.722382], [-1.849769, 6.404717, 17.510766], [0.31, 0.17, 15.433014], [4.629538, 5.157773, 13.722382], [2.469769, 6.404717, 17.510766], [4.629539, 0.17, 15.433014], [0.31, 5.157773, 13.722382]]}, "relaxed": {"symbols": ["S", "W", "Se", "S", "W", "Se", "S", "W", "Se", "S", "W", "Se", "S", "W", "Se", "S", "W", "Se", "S", "W", "Se", "I", "Bi", "Te", "I", "Bi", "Te", "I", "Bi", "Te", "I", "Bi", "Te"], "cell": [[8.639077, 0.0, 0.0], [-4.319538, 7.48166, 0.0], [0.0, 0.0, 24.540115]], "positions": [[3.707649, 0.70931, 10.215902], [5.555709, 1.068475, 8.69697], [3.703768, 0.71506, 7.003751], [3.083128, 3.917654, 10.222712], [4.935673, 4.27738, 8.696873], [3.085702, 3.917369, 7.005476], [0.613865, 1.782032, 10.220123], [2.46768, 2.136851, 8.698664], [0.617829, 1.780403, 7.00417], [2.468439, 7.120807, 10.21909], [-0.000463, 0.000811, 8.695543], [2.4687, 7.125557, 7.004094], [-0.004477, 4.985578, 10.197526], [1.852689, 5.342882, 8.693382], [0.000406, 4.98687, 7.0], [6.169063, 2.855342, 10.217524], [-0.61918, 3.203983, 8.691722], [6.168553, 2.850365, 7.004097], [-3.08015, 6.061267, 10.212977], [-1.234011, 6.415096, 8.689071], [-3.086888, 6.057085, 7.002176], [0.308142, 2.662008, 17.539297], [-1.850939, 3.909052, 15.44739], [6.7916, 1.416718, 13.714785], [4.630984, 2.664579, 17.540115], [2.471758, 3.91104, 15.449754], [2.467745, 1.418931, 13.716116], [-1.849137, 6.405356, 17.538754], [0.309753, 0.171076, 15.445168], [4.625224, 5.153379, 13.717131], [2.470016, 6.404987, 17.539417], [4.629589, 0.170727, 15.448311], [0.315118, 5.160757, 13.73044]]}}, "notes_on_the_results": {"warnings": ["One barrier is too near zero for this method to settle the type of alignment."]}, "run_times": ["HSE06 bands of a free sheet in our DFT code, on 12×12 k-points (3 atoms): 35 s on 16 vCPUs (Intel Xeon).", "HSE06 bands of a free sheet with spin–orbit coupling in our DFT code, on 12×12 k-points (3 atoms): 598 s on 16 vCPUs (Intel Xeon).", "r²SCAN bands of a free sheet with spin–orbit coupling in our DFT code, on 24×24 k-points (3 atoms): 79 s on 16 vCPUs (Intel Xeon).", "single point in r²SCAN+rVV10, in our DFT code, 3 runs (12 to 33 atoms): 19 to 27 s each on 8 vCPUs (AMD EPYC, Intel Xeon)."]}